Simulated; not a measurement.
{"formula": "InAt", "space_group": "Cmcm", "property": "effective masses", "method": {"name": "r²SCAN+rVV10 without spin–orbit coupling or phonons, as the bare bands' conductivity masses, averaged over each edge's carriers at 300 K", "program": "The DFT code and BoltzTraP2 26.3.1", "known_error": "Without spin–orbit coupling, masses in compounds of Tl, Pb, Bi, Po or At can be far off, and in our tests on two lead chalcogenides were about four times the measured ones or more."}, "notes": ["A carrier's mass is the harmonic mean over directions.", "The distance to the next band is the least at one k-point, among the states within 0.1 eV of the edge.", "Spin–orbit coupling on its heavy atoms can change the masses markedly.", "Coordinates of k are in the reciprocal axes of the conventional cell.", "The remaining notes are on the crystal's structure and ground state.", "Nearly all the compounds of At from which the hull is built are copies of like elements' compounds, so a missing competing phase is likelier than usual.", "Spin–orbit coupling, left out unless a result names it, is strong in At. In our r²SCAN tests it raised four astatides' formation energies by 0.2 eV per At atom, lowered KAtF₄'s by as much, and narrowed the astatides' gaps by up to 0.9 eV.", "The ground state's two gaps alone don't show whether spin–orbit coupling has inverted the bands.", "With spin–orbit coupling a gap in r²SCAN+rVV10 is usually too narrow, unless the bands are inverted, so it needn't be nearer the real one than the gap without."], "caution": "Some of these results are doubtful; see the notes after them.", "values": {"electron_mass_mₑ": 0.17, "electron_masses_by_direction_mₑ": {"along c": 0.11, "along a": 0.18, "along b": 0.31}, "electron_density_of_states_mass_mₑ": 0.28, "effective_density_of_conduction_states_at_300_K_per_cm3": 3.7e+18, "conduction_bottom_at": "near k = (0, 1, 0.32)", "distance_to_the_next_conduction_band_eV": 1.11, "hole_mass_mₑ": 0.23, "hole_masses_by_direction_mₑ": {"along c": 0.11, "along a": 0.41, "along b": 0.67}, "hole_density_of_states_mass_mₑ": 0.48, "effective_density_of_valence_states_at_300_K_per_cm3": 8.3e+18, "valence_top_at": "near k = (0.41, 1, 0)", "distance_to_the_next_valence_band_eV": 0.53}, "structure": {"cell": {"a": 4.922, "b": 12.858, "c": 4.781}, "sites": [["In", "4c", 0, 0.097, 0.25], ["At", "4c", 0, 0.3539, 0.25]], "relaxed_in": "r²SCAN+rVV10", "starting_structure": "a guess, made by putting other elements into another crystal's structure, with its cell estimated from like compounds, by learned potentials and a fit to DFT's volumes"}, "ground_state": {"method": "r²SCAN+rVV10", "program": "dft", "energy_above_hull_meV_per_atom": 0, "magnetic_order": "none"}, "notes_on_the_results": {"notes": ["Spin–orbit coupling may invert these bands, which would make these masses false.", "The remaining notes are on the crystal's structure and ground state.", "At its size, the gap in r²SCAN+rVV10 is typically 20 to 40% too narrow, by our tests, and can be under half the real one."]}, "run_times": {"this_property": ["r²SCAN+rVV10 single point with band energies, 5 runs (4 atoms, 75 k-points): from 12 s (bands at 1 k-point) to 40 s (bands at 244 k-points) on 4 vCPUs (Intel Xeon), summing to 2.3 min.", "r²SCAN+rVV10 single point with band energies, 2 runs (4 atoms, 75 k-points, bands at 320 k-points): 10 to 11 s each on 16 vCPUs (Intel Xeon).", "BoltzTraP2, band interpolation and Boltzmann transport (4 atoms, 3 bands, 596 irreducible k-points): 30 s on 4 vCPUs (AMD EPYC).", "Together these used 17 vCPU-minutes."]}}